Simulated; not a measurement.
{"formula": "LaTiNbO6", "space_group": "P-31c", "property": "elastic stiffness", "method": {"name": "r²SCAN, from the stresses under strains of about 1% with the atoms relaxed, at 0 K", "program": "dft", "known_error": "In our tests of r²SCAN on semiconductors and insulators without moments, the bulk modulus was typically 6% from the measured one (167 crystals), and the shear modulus 4%, mostly too high (57)."}, "notes": ["The constants are the independent ones, in Voigt's notation, with x along a and y in the plane of a and b.", "The first three moduli are a polycrystal's, as Hill's means of Reuss's and Voigt's bounds, and they give the sound speeds and the Debye temperature. The hydrostatic bulk modulus is a single crystal's, in the limit of zero pressure. The minimum conductivity is Cahill's estimate of what vibrations alone would carry in the same solid fully disordered, at high temperature, and isn't the crystal's.", "An elastically stable crystal can still have unstable vibrations.", "The remaining notes are on the crystal's structure and ground state.", "In a wide-gap oxide of Ti, V, Nb, Ta, Mo or W, the gap in r²SCAN is typically 0 to 15% below the measured edge of absorption, by our tests."], "values": {"bulk_modulus_GPa": 148, "shear_modulus_GPa": 55.7, "young_modulus_GPa": 149, "poisson_ratio": 0.33, "elastically_stable": true, "elastic_constants_GPa": {"C11": 280, "C12": 141, "C13": 96.0, "C33": 170, "C44": 53.0, "C15": 26.6}, "density_g_per_cm3": 5.13, "hydrostatic_bulk_modulus_GPa": 141, "bulk_modulus_bounds_GPa": [141, 155], "shear_modulus_bounds_GPa": [50.0, 61.5], "universal_anisotropy_index": 1.2, "bulk_over_shear_modulus": 2.66, "young_moduli_along_x_y_z_GPa": [165, 165, 127], "linear_compressibilities_along_x_y_z_per_TPa": [1.4, 1.4, 4.29], "longitudinal_sound_speed_km_per_s": 6.58, "transverse_sound_speed_km_per_s": 3.3, "mean_sound_speed_km_per_s": 3.7, "debye_temperature_K": 462, "minimum_lattice_thermal_conductivity_W_per_m_K": 1.3}, "structure": {"cell": {"a": 5.216, "c": 10.322}, "sites": [["La", "2b", 0, 0, 0], ["Ti", "2c", "1/3", "2/3", 0.25], ["Nb", "2d", "2/3", "1/3", 0.25], ["O", "12i", 0.0035, 0.3758, 0.1444]], "relaxed_in": "r²SCAN", "starting_structure": "a calculated one from the Alexandria database"}, "ground_state": {"method": "r²SCAN", "program": "dft", "energy_above_hull_meV_per_atom": 23, "magnetic_order": "none"}, "notes_on_the_results": {"notes": ["The remaining notes are on the crystal's structure and ground state.", "The crystal lies 23 meV per atom above another structure of this formula, one from the Materials Project in space group Pna2_1."]}, "run_times": {"this_property": ["r²SCAN relaxation in a fixed cell for the elastic constants, 5 runs (18 atoms, 75 k-points): from 4 s (1 step) to 14 s (6 steps) on 16 vCPUs, summing to 56 s."]}}